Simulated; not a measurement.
{"formula": "TiCu4Zn5", "space_group": "P4/mmm", "property": "relaxed structure and formation energy", "method": {"name": "r²SCAN", "program": "dft", "known_error": "On alloys and other crystals with few anions or none in our tests, it missed measured formation enthalpies by 0.05 eV per atom and volumes by 1.5% on average. Its competing phases and elements may have used any of our builds. Put on one zero, their energies agreed within 0.13 meV per atom in nine of ten, but about one magnetic run in fifty ended in another state."}, "notes": ["A learned potential took the relaxation's first steps, and DFT finished it. No distortion of lower symmetry was looked for, except any that an order of spins or orbitals brings, so the crystal may be unstable against one.", "The hull is built from a list of measured and predicted phases of these elements, in the same method. Most of those were relaxed by a learned potential and then loosely by DFT, which in a few left the potential's cell as it was.", "In our tests the cohesive energies of 22 transition metals missed by 0.4 eV per atom on average, and a compound carries its elements' errors in proportion.", "The states at the Fermi level are averaged over about 0.1 eV.", "A label such as Cu1 counts that element's sites, in the structure's order.", "The formation energy is relative to ω-Ti (lower in r²SCAN than its usual form), fcc Cu and hcp Zn.", "Our list of phases has no other structure of this formula, so none was compared.", "r²SCAN can give a metal moments that are too large, or that the real one lacks, and can choose the wrong order."], "caution": "Some of these results are doubtful; see the notes after them.", "structure": {"cell": {"a": 2.846, "c": 16.08}, "sites": [["Ti", "1a", 0, 0, 0], ["Cu", "2g", 0, 0, 0.2138], ["Cu", "2g", 0, 0, 0.405], ["Zn", "1d", 0.5, 0.5, 0.5], ["Zn", "2h", 0.5, 0.5, 0.1188], ["Zn", "2h", 0.5, 0.5, 0.3091]], "relaxed_in": "r²SCAN", "before_relaxation": {"source": "a calculated one from the Alexandria database", "space_group": "P4/mmm", "cell": {"a": 2.937, "c": 15.708}, "sites": [["Ti", "1a", 0, 0, 0], ["Cu", "2g", 0, 0, 0.2133], ["Cu", "2g", 0, 0, 0.4047], ["Zn", "1d", 0.5, 0.5, 0.5], ["Zn", "2h", 0.5, 0.5, 0.1176], ["Zn", "2h", 0.5, 0.5, 0.3089]]}}, "values": {"formation_energy_eV_per_atom": -0.143, "energy_above_hull_meV_per_atom": 14, "cohesive_energy_eV_per_atom": 2.9, "band_gap_eV": 0.0, "states_at_fermi_level_per_eV_per_atom": 0.31, "unenhanced_sommerfeld_coefficient_mJ_per_K2_per_mol_of_atoms": 0.73, "density_g_per_cm3": 8.02, "volume_Å3_per_atom": 13.03, "magnetic_order": "antiferromagnetic", "kind_of_order_is_decided_in_this_method": false, "net_moment_μB_per_formula_unit": 0.0, "dimensions_of_bonding": 3, "is_polar": false, "nearest_neighbours_Å": {"Cu–Zn": 2.53, "Ti–Zn": 2.77}, "neighbours": {"Ti": "8 Zn at 2.77 Å and 4 Ti at 2.85 Å [cuboctahedron]", "Cu1": "8 Zn at 2.53 Å and 4 Cu at 2.85 Å", "Cu2": "8 Zn (4 at 2.53 and 4 at 2.54 Å) and 4 Cu at 2.85 Å", "Zn1": "8 Cu at 2.53 Å and 4 Zn at 2.85 Å", "Zn2": "4 Cu at 2.53 Å, 4 Ti at 2.77 Å and 4 Zn at 2.85 Å", "Zn3": "8 Cu (4 at 2.53 and 4 at 2.54 Å) and 4 Zn at 2.85 Å"}, "shortest_distances_of_other_pairs_Å": {"Ti–Cu": 3.44}, "lowest_mixture_of_other_formulas": [{"formula": "Cu3Zn", "space_group": "Pm-3m", "share_of_atoms": 0.358, "formation_energy_eV_per_atom": -0.076, "structure_is_by_analogy": true}, {"formula": "Cu5Zn8", "space_group": "I-43m", "share_of_atoms": 0.342, "formation_energy_eV_per_atom": -0.126, "structure_is_from": "the Materials Project"}, {"formula": "TiZn2", "space_group": "P6_3/mmc", "share_of_atoms": 0.3, "formation_energy_eV_per_atom": -0.29, "structure_is_from": "the Materials Project"}], "energy_above_that_mixture_meV_per_atom": 14}, "notes_on_the_results": {"notes": ["The relaxed crystal is itself among the listed phases, one from Alexandria.", "The magnetic order is undecided, since the lowest states are too close to rank with confidence."]}, "run_times": {"relaxation_and_ground_state": ["The learned potential PET-MAD, first guess at the structure, which DFT may not use (10 atoms): 15 s on 4 vCPUs (AMD EPYC).", "r²SCAN single point, 6 runs (10 atoms): from 9 s (64 k-points, spin-polarised) to 34 s (676 k-points, spin-polarised) on 4 vCPUs (AMD EPYC), summing to 2.0 min.", "r²SCAN single point, 12 runs (spin-polarised): from 11 s (10 atoms, 784 k-points, light settings) to 2.0 min (40 atoms, 256 k-points) on 16 vCPUs (AMD EPYC), summing to 8.4 min.", "r²SCAN relaxation, 6 runs (spin-polarised): from 13 s (10 atoms, 324 k-points, 4 steps) to 4.0 min (40 atoms, 256 k-points, 5 steps) on 16 vCPUs (AMD EPYC), summing to 7.8 min.", "r²SCAN single point (20 atoms, 196 k-points, spin-polarised, light settings): 1.7 min on 16 vCPUs (AMD EPYC).", "r²SCAN single point with band energies (20 atoms, 512 k-points, bands at 134 k-points, spin-polarised): 44 s on 16 vCPUs (AMD EPYC).", "Together these used 5.1 vCPU-hours."]}}